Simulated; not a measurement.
{"formula": "CrRhPt2", "space_group": "I4/mmm", "property": "magnetic ground state among collinear orders", "method": {"name": "r²SCAN", "program": "dft", "known_error": "On metals of V to Ni other than oxides and halides in our tests, it told rightly whether a magnet has a net moment or is an antiferromagnet in 82 of 96, made strong magnets' net moments 14% too large on average, and gave moments to 13 of 22 that have no magnetic order. Its competing phases and elements may have used any of our builds. Put on one zero, their energies agreed within 0.13 meV per atom in nine of ten, but about one magnetic run in fifty ended in another state."}, "notes": ["The moments are spins alone, and a site's is that within a sphere whose radius is about 0.4 of its atom's shortest bond.", "The values with spin–orbit coupling rest on a further run, with no atom moved and the spins started along c. All the others leave it out.", "r²SCAN puts the magnetic metals Cr, Fe and Co too low in energy beside many of their compounds, so one that has been made can seem unstable, most of all where that element is among its competing phases.", "Plain r²SCAN's moments in the antiferromagnetic metals that we tested were about right where the measured ones are large, but 1 to 2 μB too high where those are about 2 μB or less. Plain r²SCAN also gives moments, small or large, to many metals that have no magnetic order."], "caution": "Some of these results are doubtful; see the notes after them.", "values": {"magnetic_order": "antiferromagnetic", "kind_of_order_is_decided_in_this_method": true, "net_moment_μB_per_formula_unit": 0.0, "site_moments_μB": {"Cr": [2.97, -2.97], "Rh": [0.32, -0.32]}, "with_spin_orbit": {"sizes_of_spin_moments_μB": {"Cr": 2.97, "Rh": 0.28}}, "without_it_on_the_same_k_points": {"sizes_of_spin_moments_μB": {"Cr": 2.97, "Rh": 0.36}}, "list_of_orders": [{"order": "the ground state's order (spins opposed in none of the Cr–Cr pairs at 3.86 Å and all at 4.75 Å)", "energy_meV_per_magnetic_atom": -101}, {"order": "spins opposed in all of the Cr–Cr pairs at 3.86 Å and half at 4.75 Å", "energy_meV_per_magnetic_atom": -89}, {"order": "parallel spins on Cr with Rh opposed", "energy_meV_per_magnetic_atom": 0}, {"order": "spins opposed in half of the Cr–Cr pairs at 3.86 Å and half at 4.75 Å", "energy_meV_per_magnetic_atom": 64}]}, "structure": {"cell": {"a": 3.84, "c": 7.822}, "sites": [["Cr", "2a", 0, 0, 0], ["Rh", "2b", 0, 0, 0.5], ["Pt", "4d", 0, 0.5, 0.25]], "relaxed_in": "r²SCAN", "starting_structure": "a calculated one from the Alexandria database"}, "ground_state": {"method": "r²SCAN", "program": "dft", "energy_above_hull_meV_per_atom": 47}, "notes_on_the_results": {"notes": ["By their coarse meshes of k-points, the list's energies can be several meV off.", "Another structure of this formula, one from OQMD in space group P4/mmm, lies 25 meV per atom below the crystal.", "Spins are parallel out to 3.84 Å, and opposed in all of the Cr–Cr pairs at 4.76 Å and in none at 5.43 Å. The spins form alternating (001) layers, 3.9 Å apart.", "This is the lowest state found from six collinear starts. The list's distances and energies, per Cr, are from rougher runs with fewer k-points, on the structure relaxed from parallel spins. With the two compared states relaxed and with the full k-points, this state lies 107 meV per Cr below the state whose large Cr spins are parallel. The list leaves out the state without moments, which lies at +912."]}}